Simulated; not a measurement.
{"formula": "Hf5N4", "space_group": "R-3m", "property": "electric field gradients and quadrupole couplings", "method": {"name": "r²SCAN", "program": "dft", "known_error": "In our tests on 74 crystals, 83 quadrupole couplings of various elements lay typically 10% from the measured ones, and within 25% four times in five, though small ones can be far off."}, "notes": ["The gradients are for atoms at rest. Vzz is the tensor's principal value of largest size. A coupling is the size of eQVzz/h, for the isotope's tabulated quadrupole moment Q (Stone, IAEA, INDC(NDS)-0833, 2021). A site's number counts its element's sites in the structure's order.", "Spin–orbit coupling is left out, which can move the gradients at and beside Hf. In our tests it moved some heavy elements' by next to nothing, and Bi's in Bi₂Se₃ by over half.", "The remaining notes are on the crystal's structure and ground state.", "Another structure of this formula, one from Alexandria in space group I4/m, lies 21 meV per atom below the crystal."], "caution": "Some of these results are doubtful; see the notes after them.", "structure": {"cell": {"a": 3.191, "c": 39.375}, "sites": [["Hf", "3a", 0, 0, 0], ["Hf", "6c", 0, 0, 0.1997], ["Hf", "6c", 0, 0, 0.401], ["N", "6c", 0, 0, 0.0986], ["N", "6c", 0, 0, 0.3001]], "relaxed_in": "r²SCAN", "starting_structure": "a calculated one, made by putting other elements into a structure from the Materials Project or the Crystallography Open Database and relaxing it with the learned potential PET-OMat"}, "values": {"sites": {"Hf1": {"Vzz_1e21_V_per_m2": -1.22, "asymmetry": 0.0, "isotope": "177Hf", "quadrupole_coupling_size_MHz": 99.2, "highest_NQR_line_MHz": 21.3}, "Hf2": {"Vzz_1e21_V_per_m2": -8.57, "asymmetry": 0.0, "isotope": "177Hf", "quadrupole_coupling_size_MHz": 698, "highest_NQR_line_MHz": 150}, "Hf3": {"Vzz_1e21_V_per_m2": 1.01, "asymmetry": 0.0, "isotope": "177Hf", "quadrupole_coupling_size_MHz": 82.0, "highest_NQR_line_MHz": 17.6}, "N1": {"Vzz_1e21_V_per_m2": 0.04, "asymmetry": 0.0, "Vzz_axis": "along c", "isotope": "14N", "quadrupole_coupling_size_MHz": 0.021, "highest_NQR_line_MHz": 0.016}, "N2": {"Vzz_1e21_V_per_m2": -0.14, "asymmetry": 0.0, "Vzz_axis": "along c", "isotope": "14N", "quadrupole_coupling_size_MHz": 0.07, "highest_NQR_line_MHz": 0.053}}}, "ground_state": {"method": "r²SCAN", "program": "dft", "energy_above_hull_meV_per_atom": 65, "magnetic_order": "none"}, "notes_on_the_results": {"notes": ["At N1, a coarser mesh of k-points changes the gradient by 16%.", "At N2, a coarser mesh of k-points changes the gradient by 6%.", "By Löwdin's projections, N1's p orbital along the axis of Vzz holds 1.40 electrons, and the two across it 1.41 each on average; N2's p orbital along the axis of Vzz holds 1.43 electrons, and the two across it 1.42 each on average. These counts move charge from anions to cations, so they compare only between sites with like neighbours, and to about 0.03 electron. In our tests an imbalance of under 0.2 electron followed the gradient poorly.", "At Hf1, Hf2 and Hf3, a coarser mesh of k-points may change the gradient by up to a quarter, or by 0.04 × 10²¹ V/m² where it is small."]}, "run_times": {"this_property": ["r²SCAN single point with electric field gradients, 2 runs (9 atoms): 12 s (1,600 k-points) and 39 s (4,563 k-points) on 16 vCPUs (AMD EPYC).", "r²SCAN single point (9 atoms, 1,024 k-points): 84 s on 4 vCPUs (Intel Xeon).", "Together these used 19 vCPU-minutes."]}}